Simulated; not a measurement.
{"formula": "CuMg2IrO6", "space_group": "P2_1/c", "property": "band gap", "method": {"name": "HSE06, without phonons or spin–orbit coupling", "program": "dft", "known_error": "In our tests on 44 magnetic insulators of 3d metals, HSE06 missed the measured gap, mostly an edge of absorption, by 0.7 eV on average, and was usually too wide."}, "notes": ["HSE06 with spin–orbit coupling isn't set up here for magnets.", "Spin–orbit coupling, which is left out, may change this gap.", "Coordinates of k are in the reciprocal axes of the conventional cell.", "The remaining notes are on the crystal's structure and ground state.", "Without a U, r²SCAN can turn an insulating oxide or halide with moments into a metal.", "The magnetic orders were compared without spin–orbit coupling, which is strong on Ir, and can change which is lowest.", "r²SCAN can give a metal moments that are too large, or that the real one lacks, and can choose the wrong order."], "caution": "Some of these results are doubtful; see the notes after them.", "values": {"band_gap_eV": 0.56, "gap_type": "direct", "valence_top_at": "zone-boundary point k = (0.5, 0, −0.5)", "conduction_bottom_at": "zone-boundary point k = (0.5, 0, −0.5)", "least_direct_gap_eV": 0.56, "band_gap_with_spin_orbit_eV": null}, "structure": {"cell": {"a": 4.816, "b": 5.075, "c": 9.626, "beta": 118.68}, "sites": [["Cu", "2a", 0, 0, 0], ["Mg", "4e", 0.2024, 0.0663, 0.7437], ["Ir", "2d", 0.5, 0, 0.5], ["O", "4e", 0.1198, 0.2054, 0.4276], ["O", "4e", 0.1958, 0.7022, 0.401], ["O", "4e", 0.4665, 0.0893, 0.2999]], "relaxed_in": "r²SCAN", "starting_structure": "a calculated one from the Materials Project"}, "ground_state": {"method": "r²SCAN", "program": "dft", "energy_above_hull_meV_per_atom": 47, "band_gap_eV": 0.0, "band_gap_with_spin_orbit_eV": 0.0, "magnetic_order": "antiferromagnetic"}, "notes_on_the_results": {"notes": ["HSE06 can hold up moments and open a false gap in a compound of a 4d or 5d metal that is really a metal, as many ruthenates and molybdates are.", "The structure was relaxed as a metal's, since r²SCAN leaves it no gap."]}, "run_times": {"this_property": ["HSE06 single point with band energies, 2 runs (20 atoms, 72 k-points, spin-polarised): 2.5 min (bands at 5 k-points) and 2.6 min (bands at 12 k-points) on 16 vCPUs (AMD EPYC).", "PBEsol+U single point, 5 runs (20 atoms, 12 k-points, spin-polarised): 10 to 26 s each on 4 vCPUs (AMD EPYC), summing to 70 s.", "PBEsol+U search for the lowest filling of the orbitals (20 atoms, 12 k-points, spin-polarised, light settings): 19 s on 4 vCPUs (AMD EPYC).", "HSE06 single point with band energies (20 atoms, 72 k-points, bands at 14 k-points, spin-polarised): 35 min on 16 vCPUs (AMD EPYC).", "Together these used 11 vCPU-hours."]}}